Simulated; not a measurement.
{"formula": "Rb2Ca(CO3)2", "space_group": "R-3m", "property": "electric field gradients and quadrupole couplings", "method": {"name": "r²SCAN", "program": "dft", "known_error": "In our tests on 74 crystals, 83 quadrupole couplings of various elements lay typically 10% from the measured ones, and within 25% four times in five, though small ones can be far off."}, "notes": ["The gradients are for atoms at rest. Vzz is the tensor's principal value of largest size. A coupling is the size of eQVzz/h, for the isotope's tabulated quadrupole moment Q (Stone, IAEA, INDC(NDS)-0833, 2021).", "The remaining notes are on the crystal's structure and ground state.", "The gap in r²SCAN is typically 20 to 30% too narrow, by our tests."], "caution": "Some of these results are doubtful; see the notes after them.", "values": {"sites": {"Rb": {"Vzz_1e21_V_per_m2": 5.32, "asymmetry": 0.0, "Vzz_axis": "along c", "isotope": "87Rb", "quadrupole_coupling_size_MHz": 17.2, "highest_NQR_line_MHz": 8.58}, "Ca": {"Vzz_1e21_V_per_m2": 1.2, "asymmetry": 0.0, "isotope": "43Ca", "quadrupole_coupling_size_MHz": 1.19, "highest_NQR_line_MHz": 0.255}, "C": {"Vzz_1e21_V_per_m2": 3.06, "asymmetry": 0.0}, "O": {"Vzz_1e21_V_per_m2": -12.5, "asymmetry": 0.99, "isotope": "17O", "quadrupole_coupling_size_MHz": 7.72, "highest_NQR_line_MHz": 2.04}}}, "structure": {"cell": {"a": 5.497, "c": 18.477}, "sites": [["Rb", "6c", 0, 0, 0.2105], ["Ca", "3a", 0, 0, 0], ["C", "6c", 0, 0, 0.4073], ["O", "18h", 0.1355, 0.8645, 0.5923]], "relaxed_in": "r²SCAN", "starting_structure": "a calculated one, made by putting other elements into a structure from the Materials Project or the Crystallography Open Database and relaxing it with the learned potential PET-OMat"}, "ground_state": {"method": "r²SCAN", "program": "dft", "energy_above_hull_meV_per_atom": 0, "magnetic_order": "none"}, "notes_on_the_results": {"notes": ["Where the asymmetry is near 1, Vzz's sign and axis say little."]}, "run_times": {"this_property": ["r²SCAN single point with electric field gradients (11 atoms, 245 k-points): 9 s on 4 vCPUs (Intel Xeon)."]}}